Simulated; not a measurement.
{"formula": "NiPt3O8", "space_group": "R-3m", "property": "refractive index and optical absorption", "method": {"name": "r²SCAN+rVV10 by independent particles, moved to HSE06's gap, without excitons, local fields, phonons or spin–orbit coupling", "program": "dft"}, "notes": ["The onsets share the error of HSE06's gap. In our tests on eight compounds of Cr, Fe, Co or Ni without moments, HSE06's gap was always wider than the measured one, by 0.5 to 2.3 eV, about as much as it lay above plain r²SCAN's.", "Coordinates of k are in the reciprocal axes of the conventional cell."], "caution": "Some of these results are doubtful; see the notes after them.", "values": {"refractive_index_at_long_wavelengths": 2.83, "electronic_permittivity": 7.98, "refractive_index_at_589_nm": 3.41, "refractive_index_at_589_nm_by_polarisation": {"across c": 3.82, "along c": 2.4}, "birefringence_at_long_wavelengths": 0.787, "birefringence_at_589_nm": 1.415, "abbe_number": null, "onset_of_direct_absorption_at_1_per_μm_eV": 1.98, "onset_above_band_gap_eV": 0.08, "onset_of_direct_absorption_at_10_per_μm_eV": 2.3, "direct_absorption_at_589_nm_per_μm": 2.5, "efficiency_of_an_ideal_solar_cell_0.5_μm_thick_by_direct_absorption_percent": 22.5}, "structure": {"cell": {"a": 6.069, "c": 12.783}, "sites": [["Ni", "3a", 0, 0, 0], ["Pt", "9e", 0.5, 0, 0], ["O", "6c", 0, 0, 0.2568], ["O", "18h", 0.1748, 0.8252, 0.5941]], "relaxed_in": "r²SCAN+rVV10", "starting_structure": "a calculated one from the Alexandria database"}, "ground_state": {"method": "r²SCAN+rVV10", "program": "dft", "energy_above_hull_meV_per_atom": 84, "magnetic_order": "none"}, "notes_on_the_results": {"notes": ["The shift to HSE06's gap, of 1.06 eV, is probably set by d or f levels. It would then be false for the other transitions, and this spectrum far from the real one.", "Every transition is moved up by 1.06 eV, which makes the least direct gap 1.89 eV, as in HSE06. That is also its band gap.", "The transition across r²SCAN+rVV10's least direct gap, at the zone-boundary point k = (0, 0.5, 1), is weak: its Kane energy 2|p|²/m is 0.02 eV, as a mean over polarisations (0.00 across c and 0.05 along c). No transition at that point up to 3.0 eV higher has a mean Kane energy of 1 eV.", "Some polarisation reaches 1 per μm at 1.90 eV, and at 2.05 eV all of them do, a spread of 0.15 eV. By axis, it is first reached at 2.05 eV across c and 1.90 eV along c.", "Up to 9 eV, the mean ε₂, smoothed, has peaks of 5.5 at 2.8 eV, 9.1 at 4.4 eV, 9.2 at 6.3 eV and 6.0 at 8.5 eV.", "Light of 589 nm lies above the direct gap, so the index there is the real part of a complex one, which we haven't tested and which can change fast with the wavelength. The mean index rises by 0.2387 from 656 to 486 nm, for an Abbe number of 10.1, which doesn't count, since the crystal absorbs at or near those wavelengths.", "Sunlight (AM1.5G) offers 17.1 mA/cm² above the band gap of 1.89 eV, of which a film 500 nm thick on a mirror, with no reflection at its front, absorbs 15.4. With only the radiative loss of a perfect absorber with that gap, a film's efficiency would be 22.5%. That is as uncertain as the absorption near the edge.", "The shift exceeds the gap that it corrects, so the strength of the absorption near the edge is uncertain. Local fields would lower the index and the absorption most for light polarised perpendicular to its layers. In our tests on four layered semiconductors, that index less the one within the layers was 0.2 to 0.6 too high, so a large birefringence may be half the real one, and a small one many times too small or of the wrong sign. If p, d or f levels of Pt form a band edge, spin–orbit coupling mixes them, which can brighten a weak or forbidden transition, though not one that parity forbids, and can shrink the spread between polarisations.", "If this gap lies between the filled and the empty d levels of Ni, HSE06 may overstate it, since in pyrite it sets such levels over 1 eV farther apart than GW does (Zhang and Jiang, 2021, Front. Chem. 9, 747972). The onsets would then be too high, and the index too low.", "The remaining notes are on the crystal's structure and ground state.", "In our tests on compounds of Rh, Ir, Pd, Pt or Au with oxygen or a halogen, so narrow a gap in r²SCAN+rVV10 was typically 45 to 65% narrower than HSE06's, which may itself be too wide."], "on_the_method": {"known_error": "In our test on pyrite, in which so large a shift was set by d levels, this method put the edge of absorption over 1 eV too high."}}, "run_times": {"this_property": ["HSE06 single point with band energies (12 atoms, 5×5×5 k-mesh, bands at 3 k-points): 25 s on 16 vCPUs (AMD EPYC).", "r²SCAN+rVV10 single point with independent-particle optics, 2 runs (12 atoms, 7×7×7 k-mesh): 21 s (1 k-point for the optics, 36 empty bands) and 2.9 min (52 empty bands) on 4 vCPUs (AMD EPYC).", "Together these used 20 vCPU-minutes."]}}